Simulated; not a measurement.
{"formula": "YCrTiO5", "space_group": "Pbam", "property": "phonon spectrum", "method": {"name": "harmonic phonons by finite displacements in r²SCAN+U", "program": "The DFT code for the forces and phonopy 4.13 for the interpolation, with our own scripts for the force constants and sums", "known_error": "In our tests of r²SCAN on magnetic insulators, mostly with a U, the highest optical frequency at Γ, without any longitudinal shift, was typically 1% from the measured one and at worst 35% (17 crystals), and the entropy, which lacks the spins' part, up to 22% too low (4)."}, "notes": ["The force constants are from frozen waves at 8 distinct wavevectors, on a superlattice that is at least 11 Å across.", "The LO–TO splitting is from Born charges and ε∞ found by perturbation theory with PBEsol+U, on the crystal as relaxed in PBEsol+U, with a U of 2.8 eV on Cr, so the longitudinal modes and the highest frequency are less sure than the rest.", "The sums over the modes are given whether or not the crystal survives to each temperature, and leave out anharmonicity, thermal expansion and the spins' part.", "An instability between the calculated wavevectors could be missed, as could a weak one to a uniform strain.", "The Debye temperature is that of a Debye spectrum with the same mean frequency, and can lie far from the usual one, which rests on the sound waves.", "The dispersion's lines are in the reciprocal axes of the conventional cell, and run from Γ up to the wave that doubles the primitive cell. A point with * is interpolated, which is least sure for the lowest branches, and can make a real mode imaginary. At ζ = 0 the longitudinal modes have their shift for that direction. Only the lowest and the highest modes are listed, and … stands for the rest.", "Wavevectors q are in the reciprocal axes of the conventional cell.", "The remaining notes are on the crystal's structure and ground state.", "In our tests on oxides, the gap in r²SCAN with a U missed measured ones by 0.5 eV on average, and was about as often too wide as too narrow.", "r²SCAN+U can choose the wrong magnetic order, or give one to a crystal that really has none."], "values": {"has_imaginary_modes": false, "highest_frequency_cm-1": 886, "optical_frequencies_at_gamma_cm-1": [90, 124, 132, 139, 142, 150, 152, 152, 153, 157, 164, 164, 173, 179, 182, 186, 187, 193, 214, 215, 220, 222, 224, 224, 250, 253, 255, 258, 262, 271, 272, 286, 290, 291, 295, 310, 317, 324, 335, 337, 338, 352, 359, 370, 379, 390, 393, 402, 405, 409, 412, 412, 434, 443, 444, 447, 451, 452, 457, 462, 467, 467, 473, 474, 495, 497, 497, 499, 501, 512, 525, 531, 537, 546, 546, 551, 562, 579, 583, 591, 608, 613, 622, 652, 654, 682, 692, 692, 754, 806, 812, 848, 885], "frequencies_at_zone_boundary_cm-1": {"q = (0, 1/2, 0)": [70, 70, 78, 78, 109, 109, 145, 145, 150, 150, 158, 158, 158, 158, 165, 165, 181, 181, 191, 191, 212, 212, 215, 215, 229, 229, 237, 237, 246, 246, 262, 262, 266, 266, 280, 280, 305, 305, 312, 312, 329, 329, 333, 333, 350, 350, 384, 384, 398, 398, 398, 398, 407, 407, 413, 413, 443, 443, 462, 462, 469, 469, 475, 475, 479, 479, 500, 500, 503, 503, 507, 507, 524, 524, 543, 543, 554, 554, 565, 565, 576, 576, 592, 592, 639, 639, 655, 655, 689, 689, 756, 756, 814, 814, 870, 870], "q = (1/2, 0, 0)": [88, 88, 91, 91, 116, 116, 142, 142, 143, 143, 156, 156, 165, 165, 176, 176, 184, 184, 189, 189, 206, 206, 212, 212, 219, 219, 236, 236, 245, 245, 255, 255, 271, 271, 272, 272, 294, 294, 335, 335, 337, 337, 337, 337, 356, 356, 377, 377, 385, 385, 402, 402, 419, 419, 426, 426, 443, 443, 448, 448, 455, 455, 466, 466, 472, 472, 482, 482, 496, 496, 502, 502, 524, 524, 544, 544, 556, 556, 566, 566, 581, 581, 592, 592, 627, 627, 653, 653, 684, 684, 733, 733, 833, 833, 885, 885], "q = (1/2, 1/2, 0)": [93, 93, 99, 99, 107, 107, 121, 121, 148, 148, 161, 161, 172, 172, 177, 177, 188, 188, 201, 201, 207, 207, 210, 210, 222, 222, 231, 231, 247, 247, 253, 253, 264, 264, 266, 266, 311, 311, 313, 313, 331, 331, 332, 332, 356, 356, 381, 381, 400, 400, 402, 402, 405, 405, 409, 409, 442, 442, 457, 457, 461, 461, 479, 479, 482, 482, 495, 495, 504, 504, 508, 508, 531, 531, 554, 554, 561, 561, 562, 562, 565, 565, 596, 596, 627, 627, 655, 655, 666, 666, 736, 736, 839, 839, 874, 874], "q = (0, 0, 1/2)": [96, 103, 124, 126, 128, 135, 135, 137, 141, 142, 150, 150, 164, 165, 169, 186, 190, 192, 193, 194, 211, 213, 218, 224, 225, 227, 243, 246, 258, 264, 266, 278, 279, 280, 280, 284, 292, 293, 303, 308, 309, 329, 339, 349, 354, 364, 370, 382, 386, 393, 397, 398, 408, 411, 422, 427, 444, 446, 456, 456, 458, 462, 466, 470, 471, 476, 494, 494, 496, 502, 510, 519, 524, 524, 528, 531, 543, 549, 559, 585, 585, 589, 607, 619, 621, 625, 680, 682, 683, 684, 726, 759, 801, 810, 842, 870], "q = (1/2, 0, 1/2)": [102, 102, 116, 116, 117, 117, 135, 135, 139, 139, 149, 149, 173, 173, 184, 184, 186, 186, 198, 198, 203, 203, 218, 218, 232, 232, 242, 242, 262, 262, 268, 268, 271, 271, 286, 286, 294, 294, 300, 300, 345, 345, 346, 346, 356, 356, 376, 376, 390, 390, 404, 404, 406, 406, 425, 425, 450, 450, 452, 452, 454, 454, 473, 473, 476, 476, 485, 485, 499, 499, 504, 504, 520, 520, 535, 535, 543, 543, 571, 571, 586, 586, 599, 599, 628, 628, 667, 667, 711, 711, 721, 721, 823, 823, 851, 851], "q = (1/2, 1/2, 1/2)": [111, 111, 112, 112, 121, 121, 138, 138, 154, 154, 156, 156, 158, 158, 163, 163, 195, 195, 200, 200, 203, 203, 205, 205, 234, 234, 236, 236, 243, 243, 273, 273, 288, 288, 292, 292, 308, 308, 327, 327, 328, 328, 333, 333, 333, 333, 381, 381, 402, 402, 409, 409, 417, 417, 421, 421, 442, 442, 452, 452, 466, 466, 471, 471, 477, 477, 495, 495, 501, 501, 509, 509, 512, 512, 540, 540, 550, 550, 575, 575, 582, 582, 588, 588, 647, 647, 652, 652, 697, 697, 724, 724, 825, 825, 850, 850], "q = (0, 1/2, 1/2)": [117, 117, 127, 127, 135, 135, 137, 137, 145, 145, 146, 146, 159, 159, 163, 163, 191, 191, 192, 192, 209, 209, 215, 215, 224, 224, 255, 255, 264, 264, 270, 270, 281, 281, 284, 284, 295, 295, 310, 310, 316, 316, 344, 344, 346, 346, 374, 374, 403, 403, 403, 403, 412, 412, 432, 432, 438, 438, 447, 447, 469, 469, 472, 472, 485, 485, 494, 494, 507, 507, 509, 509, 516, 516, 542, 542, 546, 546, 566, 566, 577, 577, 588, 588, 640, 640, 682, 682, 714, 714, 714, 714, 804, 804, 857, 857]}, "dispersion_cm-1": {"(ζ, 0, 0)": {"ζ = 0": [0, 0, 0, 90, 124, 132, 142, 143, 150, 152, 152, 153, 163, 164, 166, 173, 182, "…", 754, 812, 848, 870, 884], "ζ = 1/4*": [47, 48, 70, 105, 121, 125, 131, 136, 149, 149, 153, 161, 163, 164, 175, "…", 744, 820, 843, 876, 886], "ζ = 1/2": [88, 88, 91, 91, 116, 116, 142, 142, 143, 143, 156, 156, 165, 165, 176, 176, 184, 184, 189, 189, 206, 206, 212, 212, 219, 219, 236, 236, 245, 245, "…", 653, 653, 684, 684, 733, 733, 833, 833, 884, 884]}, "(0, ζ, 0)": {"ζ = 0": [0, 0, 0, 91, 124, 132, 139, 143, 150, 152, 152, 153, 157, 163, 164, 173, 179, "…", 754, 806, 825, 848, 884], "ζ = 1/4*": [40, 40, 79, 88, 110, 113, 128, 143, 148, 150, 155, 157, 159, 167, 171, "…", 756, 809, 820, 856, 881], "ζ = 1/2": [70, 70, 78, 78, 109, 109, 145, 145, 150, 150, 158, 158, 158, 158, 165, 165, 181, 181, 191, 191, 212, 212, 215, 215, 229, 229, 237, 237, 246, 246, "…", 655, 655, 689, 689, 756, 756, 814, 814, 870, 870]}, "(0, 0, ζ)": {"ζ = 0": [0, 0, 0, 90, 124, 132, 139, 143, 150, 152, 152, 153, 157, 164, 173, 179, 182, "…", 754, 806, 812, 848, 884], "ζ = 1/4*": [58, 61, 96, 113, 129, 134, 136, 142, 143, 151, 156, 160, 163, 166, 170, "…", 751, 803, 811, 845, 877], "ζ = 1/2": [96, 103, 124, 126, 128, 135, 135, 137, 141, 142, 150, 150, 164, 165, 169, "…", 759, 801, 810, 842, 869]}}, "density_of_states": {"bin_width_cm-1": 50, "percent_of_modes": [0, 2, 8, 11, 9, 9, 8, 6, 9, 10, 9, 7, 3, 4, 2, 0, 2, 2]}, "mean_frequency_cm-1": 388, "mean_frequency_by_element_cm-1": {"Y": 171, "Cr": 330, "Ti": 356, "O": 450}, "debye_temperature_of_the_mean_frequency_K": 745, "widest_gap_cm-1": 42, "branch_groups": [{"branches": 92, "range_cm-1": [0, 759], "kinetic_energy_percent": {"O": 62, "Cr": 13, "Y": 13, "Ti": 12}}, {"branches": 4, "range_cm-1": [801, 886], "kinetic_energy_percent": {"O": 85, "Ti": 14}}], "zero_point_energy_meV_per_atom": 72.2, "vibrational_free_energy_meV_per_atom": {"50 K": 72, "100 K": 71, "200 K": 64, "298 K": 51, "600 K": -27, "1000 K": -184}, "vibrational_entropy_J_per_K_mol_atoms": {"50 K": 0.6, "100 K": 3.2, "200 K": 10.2, "298 K": 16.7, "600 K": 31.4, "1000 K": 43.5}, "isochoric_heat_capacity_J_per_K_mol_atoms": {"50 K": 1.8, "100 K": 6.3, "200 K": 14.1, "298 K": 18.4, "600 K": 22.9, "1000 K": 24.2}, "isochoric_specific_heat_at_298_K_J_per_g_K": 0.548, "mean_on_site_force_constant_N_per_m": {"Y": 181, "Cr": 399, "Ti": 454, "O": 222}, "rms_displacement_along_one_axis_at_298_K_Å": {"Y": 0.066, "Cr": 0.057, "Ti": 0.058, "O": 0.077}, "rms_displacement_along_one_axis_at_0_K_Å": {"Y": 0.036, "Cr": 0.036, "Ti": 0.037, "O": 0.055}, "rms_displacement_by_axis_at_298_K_Å": {"Y": {"a": 0.071, "b": 0.061, "c": 0.066}, "Cr": {"a": 0.062, "b": 0.055, "c": 0.054}, "Ti": {"a": 0.057, "b": 0.06, "c": 0.057}, "O": {"a": 0.083, "b": 0.078, "c": 0.069}}}, "structure": {"cell": {"a": 7.393, "b": 8.529, "c": 5.763}, "sites": [["Y", "4g", 0.1398, 0.3298, 0], ["Cr", "4e", 0, 0, 0.2448], ["Ti", "4h", 0.1184, 0.647, 0.5], ["O", "4f", 0, 0.5, 0.2787], ["O", "4g", 0.1674, 0.0603, 0], ["O", "4h", 0.1563, 0.078, 0.5], ["O", "8i", 0.1105, 0.7894, 0.2468]], "relaxed_in": "r²SCAN+U (U = 1 eV on Cr and 1.4 eV on Ti)", "starting_structure": "a guess, made by putting other elements into another crystal's structure, and relaxing or resizing it with learned potentials"}, "ground_state": {"method": "r²SCAN+U", "program": "dft", "energy_above_hull_meV_per_atom": 0, "magnetic_order": "antiferromagnetic"}, "notes_on_the_results": {"notes": ["The optical frequencies at Γ are without the shift of the longitudinal modes, which takes none above the highest.", "The zone's boundary is listed only where a wave doubles the cell. The softest mode there has 35% of its kinetic energy on Y, 34% on O, 20% on Cr and 11% on Ti, and moves the atoms mostly along a. O moves furthest.", "The forces are those of its calculated antiferromagnetic order at 0 K."]}, "run_times": {"this_property": ["r²SCAN+U single point, 123 runs (spin-polarised): from 36 s (32 atoms, 64 k-points) to 2.3 min (64 atoms, 32 k-points) on 16 vCPUs, summing to 3.0 h.", "PBEsol+U single point (32 atoms, 24 k-points, spin-polarised): 34 s on 4 vCPUs (AMD EPYC).", "PBEsol+U single point (32 atoms, 120 k-points, spin-polarised): 25 s on 16 vCPUs (AMD EPYC).", "PBEsol+U relaxation (32 atoms, 24 k-points, spin-polarised, 6 steps): 24 s on 16 vCPUs (AMD EPYC).", "PBEsol+U single point with band energies, 2 runs (32 atoms, 120 k-points, spin-polarised): 39 s (bands at 4 k-points) and 47 s (bands at 52 k-points) on 16 vCPUs (AMD EPYC).", "PBEsol+U DFPT permittivity and Born charges with their ground state (32 atoms, 48 k-points, further k-points of its own for the field's response, spin-polarised): 66 s on 16 vCPUs (AMD EPYC).", "phonopy, phonon spectrum and thermal properties from given force constants (32 atoms): 6 s on 4 vCPUs (AMD EPYC).", "phonopy, phonon density of states from given force constants (32 atoms): 3 s on 4 vCPUs (AMD EPYC).", "phonopy, phonon dispersion from given force constants (32 atoms): 2 s on 4 vCPUs (AMD EPYC).", "Together these used 49 vCPU-hours."]}}